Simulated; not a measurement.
{"formula": "Ba2MgHfS5", "space_group": "Cmc2_1", "property": "band gap", "method": {"name": "HSE06, without phonons or spin–orbit coupling, but for the values that name the coupling", "program": "dft", "known_error": "In our tests on 150 semiconductors to which it gave 1 to 4 eV, HSE06 missed the measured gap by 0.3 eV on average, and was up to about 1 eV too narrow in ionic ones."}, "notes": ["The change that spin–orbit coupling makes to the gap is from HSE06 made self-consistent with it.", "Coordinates of k are in the reciprocal axes of the conventional cell."], "structure": {"cell": {"a": 3.996, "b": 17.667, "c": 12.826}, "sites": [["Ba", "4a", 0, 0.1072, 0], ["Ba", "4a", 0, 0.1305, 0.3771], ["Mg", "4a", 0, 0.4444, 0.2342], ["Hf", "4a", 0, 0.2119, 0.6662], ["S", "4a", 0, 0.0661, 0.6308], ["S", "4a", 0, 0.2826, 0.0362], ["S", "4a", 0, 0.3067, 0.2998], ["S", "4a", 0, 0.3502, 0.6836], ["S", "4a", 0, 0.5017, 0.4003]], "relaxed_in": "r²SCAN+rVV10", "starting_structure": "a calculated one from the Alexandria database"}, "values": {"band_gap_eV": 2.12, "gap_type": "indirect", "valence_top_at": "Γ", "conduction_bottom_at": "zone-boundary point k = (0, 1, 0)", "least_direct_gap_eV": 2.22, "least_direct_gap_at": "Γ", "band_gap_with_spin_orbit_eV": 2.09, "least_direct_gap_with_spin_orbit_eV": 2.2}, "ground_state": {"method": "r²SCAN+rVV10", "program": "dft", "energy_above_hull_meV_per_atom": 55, "band_gap_eV": 1.54, "band_gap_with_spin_orbit_eV": 1.52, "magnetic_order": "none"}, "run_times": {"this_property": ["HSE06 single point with band energies, 2 runs (18 atoms): 33 s (10 k-points, bands at 1 k-point) and 61 s (24 k-points, bands at 2 k-points) on 16 vCPUs (AMD EPYC).", "HSE06+SOC single point with band energies (18 atoms, 10 k-points, bands at 1 k-point): 2.5 min on 32 vCPUs (AMD EPYC).", "Together these used 1.8 vCPU-hours."]}}